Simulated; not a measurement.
{"formula": "FePt6Al", "space_group": "P4/mmm", "property": "magnetocrystalline anisotropy and orbital moments", "method": {"name": "r²SCAN with spin–orbit coupling, in the projected form, by second variation, summed by tetrahedra", "program": "dft", "known_error": "On 20 ferromagnetic metals in our tests, given their measured structures and orders, it had the measured easy direction for 16 and the anisotropy constant within a factor of two for 10, but another order can reverse its sign. r²SCAN has no unique form for spins that can tilt. On 60 random magnets with small cells, in the DFT code but with smearing, older PAW data and coarser k-meshes, the spin–orbit part in its multicollinear form, which we trust less, differed from the projected form's by a median of 21%, and had the other sign for 6. In the projected form, second variation came within 10% of self-consistent runs for 56 of the 58 of those that had both."}, "notes": ["In the calculated order, spins are opposed in half of the Fe–Fe pairs at 3.88 Å and in all at 5.49 Å. The real crystal's pattern can be another.", "With so heavy an element, second variation can be a third off a self-consistent result.", "The anisotropy is for 0 K, and includes the dipolar energy. We haven't tested the orbital moments against measurements.", "An element's sites are numbered as they come in the structure.", "The remaining notes are on the crystal's structure and ground state.", "r²SCAN puts the magnetic metals Cr, Fe and Co too low in energy beside many of their compounds, so one that has been made can seem unstable, most of all where that element is among its competing phases.", "r²SCAN can give a metal moments that are too large, or that the real one lacks, and can choose the wrong order."], "structure": {"cell": {"a": 3.885, "c": 7.785}, "sites": [["Fe", "1a", 0, 0, 0], ["Pt", "1c", 0.5, 0.5, 0], ["Pt", "1d", 0.5, 0.5, 0.5], ["Pt", "4i", 0, 0.5, 0.2498], ["Al", "1b", 0, 0, 0.5]], "relaxed_in": "r²SCAN", "starting_structure": "a calculated one from the Alexandria database"}, "values": {"anisotropy_constant_MJ_per_m3": 0.52, "anisotropy_energy_meV_per_magnetic_atom": 0.38, "easy_axis": "b", "hard_axis": "c", "direction_is_clear_of_the_k_point_error": true, "orbital_moments_μB": {"spins along b": {"Fe": 0.05, "Pt3": 0.024}, "spins along a": {"Fe": 0.045, "Pt3": 0.008}}}, "ground_state": {"method": "r²SCAN", "program": "dft", "energy_above_hull_meV_per_atom": 8, "magnetic_order": "antiferromagnetic"}, "notes_on_the_results": {"notes": ["Spin–orbit coupling is added to the collinear state by second variation. In r²SCAN the spin moments within atomic spheres are Fe ±3.63; Pt3 ±0.08 and 0.00 μB.", "The easiest direction is b. Spins along a cost 0.379 meV per magnetic atom more, and along c, the hardest, 0.568. The barrier between the first two is K = 0.52 MJ/m³, to within about 0.03 from the k-points and how they are summed. The order has less symmetry than the crystal, and this is for the domain whose spins are reversed by the shortest step along b and kept by that along a.", "In meV per magnetic atom, the energy along a less that along b is made of +0.42 from spin–orbit coupling in second variation with smearing, +0.02 from removing the smearing and −0.07 from the dipolar fields between the atoms (without a sample's shape). Half the change in each element's spin–orbit energy is Fe +0.00, Pt +0.36, Al +0.00. That splits what two elements cause together equally between them, and would add up to the first part if second order were exact.", "Orbital moments are means over a site's atoms, projected on orthogonalised (Löwdin) atomic orbitals, in second variation, and positive where parallel to the atom's spin.", "The dipolar part is summed over the spin density of the run without spin–orbit coupling. It leaves out each atom's field on itself, taking an atom to be all the points that lie nearest to it.", "In its projected form, r²SCAN sees the spin density only along the direction that is being tested, so a tilt of the spins away from that direction has no exchange field.", "The finest k-mesh has 6,750 points. The directions' energies are summed on it by tetrahedra, which have no smearing but converge more slowly with the k-mesh. The density, the spin and orbital moments and the elements' shares have a Gaussian smearing of 0.1 eV. The PAW data and the cutoff, of 627 eV, are the defaults of the DFT code."]}, "run_times": {"this_property": ["r²SCAN single point (16 atoms, 250 k-points, spin-polarised): 36 s on 8 vCPUs (Intel Xeon).", "NumPy and SciPy, dipolar sum over the spin density: 6 s on 8 vCPUs (Intel Xeon).", "r²SCAN single point with force-theorem magnetic anisotropy, continued from the converged state, 2 runs (16 atoms, 250 k-points, spin-polarised): 7.3 min (2,000-point k-mesh for the non-self-consistent bands) and 16 min (6,750-point k-mesh for the non-self-consistent bands) on 8 vCPUs (Intel Xeon).", "Together these used 3.2 vCPU-hours."]}}